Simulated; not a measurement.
{"formula": "Y2Au4Ga3Al", "space_group": "P-4m2", "property": "electric field gradients and quadrupole couplings", "method": {"name": "r²SCAN", "program": "dft", "known_error": "These runs use's own PAW data, which differ from the ground state's."}, "notes": ["The gradients are for atoms at rest. Vzz is the tensor's principal value of largest size. A coupling is the size of eQVzz/h, for the isotope's tabulated quadrupole moment Q (Stone, IAEA, INDC(NDS)-0833, 2021). A site's number counts its element's sites in the structure's order.", "Spin–orbit coupling is left out, which can move the gradients at and beside Au. In our tests it moved some heavy elements' by next to nothing, and Bi's in Bi₂Se₃ by over half."], "caution": "Some of these results are doubtful; see the notes after them.", "structure": {"cell": {"a": 4.277, "c": 10.676}, "sites": [["Y", "2g", 0, 0.5, 0.2454], ["Au", "1a", 0, 0, 0], ["Au", "1b", 0.5, 0.5, 0], ["Au", "2g", 0, 0.5, 0.6336], ["Ga", "1c", 0.5, 0.5, 0.5], ["Ga", "2g", 0, 0.5, 0.8643], ["Al", "1d", 0, 0, 0.5]], "relaxed_in": "r²SCAN", "starting_structure": "a calculated one from the Alexandria database"}, "values": {"sites": {"Y": {"Vzz_1e21_V_per_m2": 3.09, "asymmetry": 0.32}, "Au1": {"Vzz_1e21_V_per_m2": -6.79, "asymmetry": 0.0, "Vzz_axis": "along c", "isotope": "197Au", "quadrupole_coupling_size_MHz": 89.8, "highest_NQR_line_MHz": 44.9}, "Au2": {"Vzz_1e21_V_per_m2": -6.54, "asymmetry": 0.0, "Vzz_axis": "along c", "isotope": "197Au", "quadrupole_coupling_size_MHz": 86.5, "highest_NQR_line_MHz": 43.2}, "Au3": {"Vzz_1e21_V_per_m2": 3.04, "asymmetry": 0.05, "Vzz_axis": "along c (towards a neighbouring Ga)", "isotope": "197Au", "quadrupole_coupling_size_MHz": 40.2, "highest_NQR_line_MHz": 20.1}, "Ga1": {"Vzz_1e21_V_per_m2": -1.12, "asymmetry": 0.0, "isotope": "69Ga", "quadrupole_coupling_size_MHz": 4.61, "highest_NQR_line_MHz": 2.31}, "Ga2": {"Vzz_1e21_V_per_m2": -0.4, "asymmetry": 0.15, "isotope": "69Ga", "quadrupole_coupling_size_MHz": 1.64, "highest_NQR_line_MHz": 0.822}, "Al": {"Vzz_1e21_V_per_m2": -0.98, "asymmetry": 0.0, "isotope": "27Al", "quadrupole_coupling_size_MHz": 3.47, "highest_NQR_line_MHz": 1.04}}}, "ground_state": {"method": "r²SCAN", "program": "dft", "energy_above_hull_meV_per_atom": 1, "magnetic_order": "none"}, "notes_on_the_results": {"notes": ["By Löwdin's projections in the DFT code, Au1's d orbitals hold 9.59 electrons, and dxy + dx²−y² − (dxz + dyz)/2 − dz² is +0.03, with z along the axis of Vzz; Au2's d orbitals hold 9.59 electrons, and dxy + dx²−y² − (dxz + dyz)/2 − dz² is +0.03, with z along the axis of Vzz; Au3's d orbitals hold 9.53 electrons, and dxy + dx²−y² − (dxz + dyz)/2 − dz² is 0.00, with z along the axis of Vzz. These counts move charge from anions to cations, so they compare only between sites with like neighbours, and to about 0.03 electron. A positive imbalance makes Vzz more positive, but uneven p orbitals, which aren't counted, often outweigh it.", "The gradient at Au1, Au2 and Au3 is less sure than the known error says. Those of linear gold(I) were 11 to 38% too small, and those of square-planar gold(III) up to 1.9 mm/s off, most of all where the measured one is near zero.", "At Y, Ga1, Ga2 and Al, a coarser mesh of k-points may change the gradient by up to a quarter, or by 0.04 × 10²¹ V/m² where it is small."]}, "run_times": {"this_property": ["r²SCAN single point with electric field gradients (10 atoms, 1,960 k-points): 2.6 min on 4 vCPUs (Intel Xeon).", "r²SCAN single point with electric field gradients on a coarser k-mesh as a check (10 atoms, 968 k-points): 38 s on 4 vCPUs (Intel Xeon).", "r²SCAN single point (10 atoms, 432 k-points): 36 s on 4 vCPUs (AMD EPYC).", "Together these used 15 vCPU-minutes."]}}